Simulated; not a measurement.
{"formula": "Ce15B8N25", "space_group": "R-3c", "property": "a calculation that gave no result", "of": "relaxed structure and ground state", "method": {"name": "PBE", "program": "VASP 6.6.1", "in_general": "The crystal is relaxed with density functional theory in VASP, a plane-wave PAW code, using PBE, a GGA functional, with spin. DFT starts from a learned potential's guess (PET-MAD or PET-OMat) where that lies near the starting structure, and from the starting structure too where the guess goes far. A few collinear magnetic orders are tried wherever a moment survives, and the relaxation keeps the starting symmetry unless such an order lowers it. All this is at 0 K, for perfectly ordered crystals, without zero-point energy, spin–orbit coupling, a Hubbard U or long-range dispersion forces. VASP gives the energies, forces and stresses, and our own optimiser moves the atoms and the cell, with the stress corrected for the finite cutoff."}, "notes": ["Its times may leave out other runs that it had begun."], "structure": {"relaxed_in": null, "starting_structure": "a measured one from the Crystallography Open Database", "before_relaxation": {"space_group": "R-3c", "cell": {"a": 14.5, "c": 21.155}, "sites": [["Ce", "18e", 0.1494, 0, 0.25], ["Ce", "36f", 0.0018, 0.2597, 0.8373], ["Ce", "36f", 0.0161, 0.158, 0.0719], ["B", "12c", 0, 0, 0.165], ["B", "36f", 0.029, 0.469, 0.626], ["N", "6b", 0, 0, 0], ["N", "36f", 0.003, 0.207, 0.957], ["N", "36f", 0.0077, 0.4833, 0.4203], ["N", "36f", 0.0147, 0.1063, 0.8333], ["N", "36f", 0.044, 0.453, 0.821]]}}, "notes_on_the_results": {"notes": ["It was stopped before it finished."]}, "run_times": {"this_calculation": ["The learned potential PET-MAD, first guess at the structure, which DFT may not use (96 atoms): 20 s on 4 vCPUs (AMD EPYC).", "VASP, PBE single point, 6 runs (96 atoms): from 38 min (3×3×3 k-mesh, light settings) to 9.9 h (3×3×3 k-mesh, spin-polarised, light settings) on 32 vCPUs, summing to 25 h.", "The learned potential PET-OMat, finite-difference Hessian to precondition DFT's relaxation, 3 runs (96 atoms): 22 to 31 s each on 4 vCPUs (AMD EPYC), summing to 81 s.", "VASP, PBE relaxation, 3 runs (96 atoms, 3×3×3 k-mesh): from 94 min (2 steps) to 7.7 h (spin-polarised, 3 steps) on 32 vCPUs (AMD EPYC), summing to 13 h.", "VASP, PBE single point, unfinished, 2 runs (96 atoms, spin-polarised): 10 h (3×3×3 k-mesh, light settings) and 10 h (50 k-points) on 32 vCPUs (AMD EPYC).", "VASP, PBE single point with band energies, unfinished (96 atoms, 50 k-points, spin-polarised): 10 h on 32 vCPUs (AMD EPYC).", "Together these used 2190 vCPU-hours."]}}